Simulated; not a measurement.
{"formula": "BaSc3(BO3)4", "space_group": "R32", "property": "electric field gradients and quadrupole couplings", "method": {"name": "r²SCAN", "program": "dft", "known_error": "In our tests on 74 crystals, none a known magnet or with a U, 83 quadrupole couplings lay typically 10% from the measured ones, but small ones can be far off, and in four salts with nearly degenerate d orbitals Fe's Mössbauer splittings were mostly 1.6 to 3 times too large."}, "notes": ["The gradients are for atoms at rest. Vzz is the tensor's principal value of largest size. A coupling is the size of eQVzz/h, for the isotope's tabulated quadrupole moment Q (Stone, IAEA, INDC(NDS)-0833, 2021). A site's number counts its element's sites in the structure's order.", "The gradients are those of the magnetic state, whose order, uneven filling of the orbitals or slight distortion can give a site a gradient or an asymmetry that the structure's symmetry forbids. Where it makes a site's atoms differ, the largest is given. An NQR line leaves out the hyperfine field of that order, which would split it.", "The remaining notes are on the crystal's structure and ground state.", "Without a U, r²SCAN can turn an insulating oxide or halide with moments into a metal.", "r²SCAN can give a metal moments that are too large, or that the real one lacks, and can choose the wrong order."], "caution": "Some of these results are doubtful; see the notes after them.", "structure": {"cell": {"a": 9.891, "c": 8.246}, "sites": [["Ba", "3a", 0, 0, 0], ["Sc", "9d", 0.5541, 0, 0], ["B", "3b", 0, 0, 0.5], ["B", "9e", 0.4439, 0, 0.5], ["O", "9e", 0.5842, 0, 0.5], ["O", "9e", 0.8604, 0, 0.5], ["O", "18f", 0.0251, 0.2234, 0.196]], "relaxed_in": "r²SCAN", "starting_structure": "a calculated one from the Alexandria database"}, "values": {"sites": {"Ba": {"Vzz_1e21_V_per_m2": -3.36, "asymmetry": 0.0, "isotope": "137Ba", "quadrupole_coupling_size_MHz": 19.2, "highest_NQR_line_MHz": 9.59}, "Sc": {"Vzz_1e21_V_per_m2": 2.6, "asymmetry": 0.23, "isotope": "45Sc", "quadrupole_coupling_size_MHz": 13.9, "highest_NQR_line_MHz": 2.95}, "B1": {"Vzz_1e21_V_per_m2": 2.81, "asymmetry": 0.0, "Vzz_axis": "along c", "isotope": "11B", "quadrupole_coupling_size_MHz": 2.75, "highest_NQR_line_MHz": 1.38}, "B2": {"Vzz_1e21_V_per_m2": 2.67, "asymmetry": 0.1, "Vzz_axis": "at 89° to its shortest bond (to O)", "isotope": "11B", "quadrupole_coupling_size_MHz": 2.62, "highest_NQR_line_MHz": 1.31}, "O1": {"Vzz_1e21_V_per_m2": 5.01, "asymmetry": 0.76, "isotope": "17O", "quadrupole_coupling_size_MHz": 3.1, "highest_NQR_line_MHz": 0.853}, "O2": {"Vzz_1e21_V_per_m2": 4.7, "asymmetry": 0.62, "isotope": "17O", "quadrupole_coupling_size_MHz": 2.91, "highest_NQR_line_MHz": 0.819}, "O3": {"Vzz_1e21_V_per_m2": 4.32, "asymmetry": 0.36, "isotope": "17O", "quadrupole_coupling_size_MHz": 2.67, "highest_NQR_line_MHz": 0.782}}}, "ground_state": {"method": "r²SCAN", "program": "dft", "energy_above_hull_meV_per_atom": 48, "magnetic_order": "ferromagnetic", "kind_of_order_is_decided_in_this_method": false}, "notes_on_the_results": {"notes": ["By Löwdin's projections, B1's p orbital along the axis of Vzz holds 0.50 electrons, and the two across it 0.63 each on average; B2's p orbital along the axis of Vzz holds 0.52 electrons, and the two across it 0.64 each on average. These counts move charge from anions to cations, so they compare only between sites with like neighbours, and to about 0.03 electron. In our tests an imbalance of under 0.2 electron followed the gradient poorly.", "At Ba, Sc, O1, O2 and O3, a coarser mesh of k-points may change the gradient by up to a quarter, or by 0.04 × 10²¹ V/m² where it is small.", "The remaining notes are on the crystal's structure and ground state.", "The magnetic order is undecided, since no order with opposed spins was tried.", "The ground state's Fermi level lies about 0.4 eV below a gap of about 4.6 eV, with 1 hole between them for every 20 atoms. A functional without exact exchange, or a high symmetry, can spread out a carrier that the real crystal traps."]}, "run_times": {"this_property": ["r²SCAN single point with electric field gradients, 2 runs (20 atoms, spin-polarised): 35 s (448 k-points) and 64 s (10×10×10 k-mesh) on 16 vCPUs (AMD EPYC).", "r²SCAN single point (20 atoms, 448 k-points, spin-polarised): 62 s on 16 vCPUs (AMD EPYC).", "Together these used 43 vCPU-minutes."]}}